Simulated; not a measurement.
{"material": "amorphous SiO₂/largely crystalline HfO₂ with an oxide layer of 75% Na and 25% Tb", "family": "dipole layers between amorphous silica and largely crystalline hafnia", "design": {"dopant": "Na", "codopant": "Tb", "share": 25}, "added_cations_1e14_per_cm2": {"Na": 5.44, "Tb": 1.81}, "method": "Learned potentials made this structure. NEP89 quenched the two films, and PET-MAD relaxed them, and then, with every mass set to 25 u, melted the middle of the stack at 5000 K, held it at 3200 K for 4.5 ps, cooled it to 1400 K in 9 ps and then to 100 K, and relaxed it. r²SCAN in our DFT code at 500 eV (PAW, Γ point, dipole correction) then relaxed it for up to 12 steps, towards 0.12 eV/Å. Atoms tagged 0 stayed where the potentials put them, and those tagged 2 moved as one body. The undoped stacks' and crystalline oxides' values were calculated beforehand in our DFT code, with the same PAW files. A threshold shift is the vacuum step of a blank, which is the same stack with a layer of HfO₂, less this stack's. The learned potential is poor for open 4f shells, so it melted Y in place of Tb, and only the DFT relaxation tells the two apart. There Tb is trivalent, with its 4f electrons held in the core, so their levels are left out of the gap.", "check_against_measurements": "This method missed its check: for six elements, differences between mean shifts were 0.32 V off, where 0.25 was allowed and predicting no change gives 0.44. That supports a large change's direction, and not its size. The other quantities are unchecked. No measured shift was compared for Na. No measured shift was compared for Tb.", "limits": "There is no silicon channel, gate metal or fixed charge, and the layer was put at the interface by hand. The potentials have no explicit long-range electrostatics. PET-MAD's energies favour large dipoles more than r²SCAN's do, so it probably exaggerates differences between layers. The slab's free faces can set its gap. The melt's height is fixed by an assumed volume for each oxide, which the added thickness mostly repeats.", "note": "This is one small glass. Its step scatters from glass to glass by 0.6 to 1.2 V, depending on the layer, so only the mean of many is a prediction. A state's shares are as our DFT code divides it among the atoms, and another division would give other shares.", "caution": "Some of these results are doubtful; see the notes after them.", "zero_of_the_shifts": "The blank only adds HfO₂ to HfO₂, which should shift nothing, yet its vacuum step lies 0.26 ± 0.05 V from that of the stack with no layer, for an unknown cause. So the zero of these shifts is unsure by about that much, and those from the blank were mostly more negative than the measured ones.", "threshold_shift_of_all_cells_V": {"mean": -1.317, "standard_error": 0.083, "cells": 126, "mean_from_the_stack_with_no_layer": -1.059}, "r2SCAN": {"vacuum_step_hafnia_less_silica_eV": -0.251, "slab_gap_eV": 4.152, "highest_filled_state_shares": {"O": 0.95, "Si": 0.0, "Hf": 0.05, "Na": 0.01, "Tb": 0.0}, "lowest_empty_state_shares": {"O": 0.63, "Si": 0.15, "Hf": 0.07, "Na": 0.09, "Tb": 0.06}, "threshold_shift_V": -1.645, "largest_force_left_eV_per_angstrom": 0.061, "dopants": {"Na": {"effective_coordination_number": 4.19, "oxygen_bond_angstrom": 2.366, "share_of_its_oxygens_on_Si": 0.81, "share_of_its_oxygens_on_Hf": 0.31}, "Tb": {"effective_coordination_number": 5.12, "oxygen_bond_angstrom": 2.279, "share_of_its_oxygens_on_Si": 0.8, "share_of_its_oxygens_on_Hf": 0.4}}, "Si_O_Si_bridges": 41, "oxygens_on_one_Si": 15, "O_O_bonds": 0}, "structure_from_the_learned_potentials": {"cell_angstrom": [10.5, 10.5, 28.0], "elements": "O O O O Si Si O Si Si Si Si O O Si O O O O Si O O O Si O O O Si Si O Si Si Si Si O O O O Si O O O Si O Si O O O O Si O O O O O O Si Si O Si O O O O O Si O O O O Si O O Hf O O O O O O O O O O O O O O Hf O Hf O Hf O O Hf O O O O O Hf Hf O Hf O O O O O Hf O Hf Hf Hf O Hf O Hf O Hf O O O O O O Hf Hf Hf O Hf O O O Hf Hf Hf O O O O Hf Hf O Na Tb O Na Na O O Na Na O O Na Tb O", "tags": "11100110101111110100100100100100010101110111101110000011010011101010010111211112112221122211221212112121222222211222121212121112221211212112111211111111111111", "positions_angstrom": [[1.47, 3.271, 10.374], [6.812, 8.747, 12.252], [3.81, 8.596, 14.453], [1.158, 9.436, 7.118], [10.282, 9.322, 7.925], [8.393, 8.421, 12.428], [3.337, 1.811, 11.466], [3.871, 9.848, 6.433], [2.621, 6.374, 11.545], [7.702, 5.45, 6.384], [4.545, 0.034, 9.202], [6.511, 6.202, 10.632], [1.304, 5.933, 10.647], [0.789, 1.111, 15.995], [3.763, 7.761, 16.95], [2.453, 7.85, 12.14], [6.388, 6.367, 6.185], [0.732, 0.865, 11.073], [8.786, 3.986, 8.777], [4.925, 8.612, 6.263], [10.362, 4.432, 8.713], [4.45, 1.598, 8.754], [5.206, 7.167, 6.946], [6.04, 1.662, 11.467], [5.641, 7.363, 8.511], [8.546, 9.056, 5.345], [4.646, 8.546, 15.787], [4.771, 2.083, 7.241], [7.656, 3.997, 5.65], [1.141, 4.658, 9.63], [1.164, 9.407, 5.507], [3.706, 4.853, 7.841], [9.131, 0.048, 5.748], [4.895, 4.864, 8.951], [3.899, 6.18, 6.905], [8.707, 4.714, 10.406], [9.299, 10.493, 7.377], [7.987, 5.851, 11.257], [7.738, 5.416, 12.79], [7.468, 2.817, 9.627], [9.624, 7.906, 7.464], [7.021, 1.371, 10.124], [3.938, 6.716, 10.525], [0.211, 2.036, 13.918], [6.248, 0.082, 9.316], [0.422, 7.996, 5.098], [4.039, 9.85, 10.528], [8.478, 0.629, 10.45], [9.9, 10.465, 10.82], [3.931, 3.467, 7.009], [6.352, 2.299, 7.109], [4.395, 0.877, 6.198], [0.125, 0.099, 5.041], [2.744, 9.601, 5.248], [9.22, 2.29, 13.564], [1.754, 2.128, 11.443], [9.46, 7.758, 5.828], [9.553, 9.554, 12.107], [7.792, 2.586, 6.455], [8.871, 6.288, 5.608], [8.738, 7.308, 11.234], [0.722, 0.491, 14.451], [8.647, 7.888, 17.169], [8.246, 1.367, 5.465], [4.672, 1.743, 12.431], [8.867, 2.793, 7.666], [1.358, 2.607, 12.929], [2.251, 5.004, 8.54], [7.91, 5.144, 7.99], [5.245, 6.246, 9.697], [3.472, 9.816, 8.02], [10.386, 9.479, 9.538], [3.98, 3.727, 18.122], [6.223, 8.016, 15.631], [1.583, 9.498, 22.956], [9.154, 4.247, 17.759], [0.428, 9.836, 18.956], [0.589, 2.654, 15.447], [7.573, 5.344, 15.873], [6.825, 6.0, 22.959], [3.105, 9.519, 19.302], [5.213, 5.996, 14.108], [1.897, 7.748, 21.14], [9.641, 9.503, 22.907], [9.637, 6.007, 22.914], [0.397, 2.073, 18.876], [1.928, 4.329, 17.832], [5.678, 0.75, 22.528], [4.428, 4.258, 20.946], [8.27, 6.004, 21.437], [5.79, 9.614, 19.039], [4.471, 7.947, 18.906], [4.428, 0.75, 20.941], [7.153, 4.252, 21.143], [7.098, 6.498, 14.44], [7.152, 0.752, 21.143], [8.5, 6.259, 19.374], [4.384, 6.01, 22.904], [0.627, 6.177, 18.97], [4.635, 2.916, 13.567], [5.682, 4.252, 22.531], [6.204, 1.06, 19.017], [7.152, 7.752, 21.146], [7.423, 5.474, 17.898], [1.901, 0.75, 21.139], [9.68, 0.752, 20.953], [9.639, 2.502, 22.908], [6.826, 9.502, 22.959], [1.898, 4.254, 21.134], [3.016, 9.5, 21.423], [4.384, 9.503, 22.896], [9.323, 0.717, 18.676], [1.971, 0.639, 18.828], [0.435, 0.75, 22.534], [9.679, 4.254, 20.954], [5.677, 7.751, 22.532], [2.225, 0.873, 16.743], [0.436, 4.251, 22.535], [0.786, 7.818, 17.039], [0.433, 7.749, 22.537], [3.013, 2.368, 19.349], [1.582, 5.997, 22.957], [8.432, 9.414, 19.283], [1.582, 2.504, 22.95], [6.194, 7.219, 18.197], [3.957, 3.554, 16.086], [0.179, 4.184, 18.923], [3.018, 6.002, 21.426], [8.268, 9.502, 21.435], [4.385, 2.503, 22.895], [2.086, 6.38, 17.36], [6.826, 2.502, 22.955], [5.063, 9.988, 16.419], [4.941, 1.888, 17.769], [8.27, 2.502, 21.434], [9.975, 7.854, 18.726], [3.017, 2.503, 21.421], [5.826, 4.436, 18.311], [7.972, 2.149, 19.364], [9.68, 7.749, 20.953], [2.438, 5.812, 15.447], [3.749, 4.765, 14.363], [7.036, 8.974, 17.478], [4.427, 7.75, 20.943], [1.79, 7.702, 14.308], [4.581, 8.905, 12.458], [3.4, 6.206, 19.054], [7.41, 8.537, 9.551], [7.831, 3.186, 12.195], [2.935, 5.194, 12.569], [7.456, 0.489, 17.524], [8.93, 3.512, 15.633], [9.836, 8.98, 15.543], [8.634, 7.852, 13.919], [10.008, 0.545, 16.752], [2.131, 8.774, 9.997], [4.295, 1.399, 15.615], [4.607, 0.43, 13.383]]}, "structure_after_r2SCAN": {"cell_angstrom": [10.5, 10.5, 28.0], "elements": "O O O O Si Si O Si Si Si Si O O Si O O O O Si O O O Si O O O Si Si O Si Si Si Si O O O O Si O O O Si O Si O O O O Si O O O O O O Si Si O Si O O O O O Si O O O O Si O O Hf O O O O O O O O O O O O O O Hf O Hf O Hf O O Hf O O O O O Hf Hf O Hf O O O O O Hf O Hf Hf Hf O Hf O Hf O Hf O O O O O O Hf Hf Hf O Hf O O O Hf Hf Hf O O O O Hf Hf O Na Tb O Na Na O O Na Na O O Na Tb O", "tags": "11100110101111110100100100100100010101110111101110000011010011101010010111211112112221122211221212112121222222211222121212121112221211212112111211111111111111", "positions_angstrom": [[1.538, 3.189, 10.308], [6.929, 8.736, 12.168], [4.099, 8.383, 14.444], [1.158, 9.436, 7.118], [10.282, 9.322, 7.925], [8.486, 8.36, 12.398], [3.383, 1.736, 11.455], [3.871, 9.848, 6.433], [2.703, 6.286, 11.591], [7.702, 5.45, 6.384], [4.558, 0.025, 9.184], [6.551, 6.183, 10.627], [1.37, 5.823, 10.722], [1.076, 0.93, 15.939], [4.098, 7.559, 16.935], [2.507, 7.748, 12.212], [6.388, 6.367, 6.185], [0.777, 0.827, 11.062], [8.786, 3.986, 8.777], [4.925, 8.612, 6.263], [10.377, 4.407, 8.735], [4.45, 1.598, 8.754], [5.206, 7.167, 6.946], [6.09, 1.582, 11.435], [5.641, 7.363, 8.511], [8.546, 9.056, 5.345], [4.94, 8.391, 15.778], [4.771, 2.083, 7.241], [7.656, 3.997, 5.65], [1.17, 4.608, 9.642], [1.164, 9.407, 5.507], [3.706, 4.853, 7.841], [9.131, 0.048, 5.748], [4.904, 4.861, 8.944], [3.899, 6.18, 6.905], [8.717, 4.656, 10.388], [9.299, 10.493, 7.377], [8.031, 5.806, 11.237], [7.85, 5.316, 12.754], [7.484, 2.782, 9.612], [9.624, 7.906, 7.464], [7.054, 1.329, 10.092], [3.987, 6.711, 10.543], [0.366, 1.905, 13.921], [6.267, 0.071, 9.255], [0.422, 7.996, 5.098], [4.089, 9.814, 10.509], [8.512, 0.597, 10.442], [9.936, 10.439, 10.815], [3.931, 3.467, 7.009], [6.352, 2.299, 7.109], [4.395, 0.877, 6.198], [0.125, 0.099, 5.041], [2.744, 9.601, 5.248], [9.348, 2.084, 13.611], [1.809, 2.083, 11.42], [9.46, 7.758, 5.828], [9.631, 9.503, 12.087], [7.792, 2.586, 6.455], [8.871, 6.288, 5.608], [8.809, 7.245, 11.198], [0.989, 0.378, 14.365], [8.993, 7.62, 17.119], [8.246, 1.367, 5.465], [4.731, 1.627, 12.396], [8.867, 2.793, 7.666], [1.404, 2.599, 12.889], [2.251, 5.004, 8.54], [7.91, 5.144, 7.99], [5.277, 6.233, 9.695], [3.472, 9.816, 8.02], [10.412, 9.463, 9.531], [4.345, 3.569, 18.144], [6.516, 7.861, 15.639], [1.977, 9.268, 22.91], [9.522, 4.032, 17.717], [0.797, 9.629, 18.906], [0.776, 2.481, 15.454], [7.874, 5.12, 15.84], [7.219, 5.77, 22.912], [3.482, 9.302, 19.253], [5.457, 5.814, 14.172], [2.291, 7.517, 21.093], [10.034, 9.273, 22.86], [10.031, 5.777, 22.867], [0.754, 1.849, 18.818], [2.281, 4.112, 17.799], [6.072, 0.52, 22.481], [4.822, 4.027, 20.9], [8.664, 5.773, 21.39], [6.148, 9.391, 18.988], [4.845, 7.72, 18.875], [4.821, 0.52, 20.895], [7.547, 4.022, 21.097], [7.336, 6.316, 14.476], [7.546, 0.521, 21.096], [8.886, 6.04, 19.334], [4.777, 5.78, 22.858], [0.998, 5.962, 18.939], [4.753, 2.792, 13.526], [6.076, 4.021, 22.484], [6.553, 0.848, 18.972], [7.546, 7.522, 21.099], [7.801, 5.263, 17.869], [2.295, 0.52, 21.093], [10.074, 0.521, 20.906], [10.033, 2.271, 22.861], [7.22, 9.272, 22.912], [2.292, 4.024, 21.087], [3.409, 9.269, 21.376], [4.778, 9.272, 22.85], [9.685, 0.493, 18.633], [2.343, 0.418, 18.783], [0.829, 0.519, 22.488], [10.073, 4.024, 20.908], [6.071, 7.521, 22.485], [2.522, 0.711, 16.667], [0.83, 4.02, 22.488], [1.133, 7.619, 17.0], [0.827, 7.518, 22.491], [3.38, 2.149, 19.306], [1.976, 5.766, 22.911], [8.804, 9.172, 19.224], [1.976, 2.273, 22.904], [6.561, 6.994, 18.169], [4.314, 3.447, 16.096], [0.538, 3.959, 18.883], [3.412, 5.771, 21.379], [8.662, 9.272, 21.389], [4.779, 2.272, 22.849], [2.425, 6.165, 17.343], [7.22, 2.271, 22.908], [5.315, 9.845, 16.378], [5.299, 1.708, 17.739], [8.664, 2.271, 21.387], [10.343, 7.631, 18.677], [3.411, 2.273, 21.374], [6.226, 4.213, 18.291], [8.338, 1.922, 19.318], [10.074, 7.518, 20.906], [2.662, 5.628, 15.428], [3.978, 4.612, 14.361], [7.411, 8.742, 17.461], [4.821, 7.52, 20.897], [2.047, 7.554, 14.436], [4.687, 8.787, 12.414], [3.812, 5.93, 19.0], [7.375, 8.543, 9.657], [7.996, 3.075, 12.208], [3.143, 5.106, 12.562], [7.804, 0.262, 17.486], [9.027, 3.148, 15.708], [10.106, 8.767, 15.47], [8.75, 7.76, 13.868], [10.334, 0.286, 16.695], [2.127, 8.765, 10.123], [4.563, 1.263, 15.607], [4.681, 0.307, 13.332]]}, "notes_on_the_results": {"known_limit": "Where our DFT code holds a lanthanide's 4f shell in the core, it uses pslibrary's PAW files with an added f projector. That projector was set by agreement with VASP, so a repeat in VASP isn't wholly independent. "}, "run_times": ["melt and quench of 2 cells with the learned potential PET-MAD, 64 runs (158 atoms): 2,491 to 6,196 s each on 4 vCPUs (AMD EPYC, Intel Xeon).", "r²SCAN relaxation in our DFT code, 127 runs (158 atoms): 100 to 1,220 s each on 16 vCPUs (AMD EPYC, Intel Xeon).", "HSE06 single point in our DFT code, 4 runs (158 atoms): 748 to 918 s each on 16 vCPUs (Intel Xeon)."]}